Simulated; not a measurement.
{"formula": "KLiYF5", "space_group": "P2_1/c", "property": "band gap", "method": {"name": "HSE06, without phonons or spin–orbit coupling, but for the values that name the coupling", "program": "dft"}, "notes": ["HSE06's band edges were sought on its k-mesh, at points where the ground state's bands lie at or near their edges, and where its own levels pointed to a narrower gap. So a place that symmetry doesn't fix is usually taken from those bands, and is only rough.", "Coordinates of k are in the reciprocal axes of the conventional cell."], "structure": {"cell": {"a": 6.447, "b": 11.697, "c": 6.269, "beta": 113.58}, "sites": [["K", "4e", 0.0551, 0.1508, 0.0408], ["Li", "4e", 0.4394, 0.745, 0.5391], ["Y", "4e", 0.3176, 0.5026, 0.18], ["F", "4e", 0.044, 0.5095, 0.8249], ["F", "4e", 0.276, 0.6966, 0.2218], ["F", "4e", 0.2908, 0.175, 0.7834], ["F", "4e", 0.3345, 0.5331, 0.549], ["F", "4e", 0.4619, 0.1058, 0.4627]], "relaxed_in": "r²SCAN", "starting_structure": "a measured one from the Crystallography Open Database"}, "values": {"band_gap_eV": 9.56, "gap_type": "indirect, but nearly direct", "valence_top_at": "near k = (0.16, 0.23, 0.21)", "conduction_bottom_at": "Γ", "least_direct_gap_eV": 9.58, "least_direct_gap_at": "Γ", "band_gap_with_spin_orbit_eV": 9.56}, "ground_state": {"method": "r²SCAN", "program": "dft", "energy_above_hull_meV_per_atom": 0, "band_gap_eV": 8.19, "magnetic_order": "none"}, "notes_on_the_results": {"notes": ["Spin–orbit coupling doesn't change the gap in r²SCAN on this structure, and so is taken not to change HSE06's."], "on_the_method": {"known_error": "In our tests on 19 halides to which it gave over 6 eV, HSE06 was 2 eV narrower than the measured gap on average."}}, "run_times": {"this_property": ["HSE06 single point with band energies (32 atoms, 12 k-points, bands at 8 k-points): 40 s on 16 vCPUs (AMD EPYC).", "r²SCAN+SOC single point with band energies (32 atoms, 24 k-points, with a search for the band edges over many further k-points): 34 s on 16 vCPUs (AMD EPYC).", "Together these used 20 vCPU-minutes.", "Of these, the runs added for a study of the band edges with spin–orbit coupling (methods run: r²SCAN+SOC) used 9.1 vCPU-minutes.", "A calculation may also rest on runs that weren't added for it."]}}